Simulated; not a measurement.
{"formula": "MgHgSe2", "space_group": "R3m", "property": "band gap", "method": {"name": "HSE06, without phonons or spin–orbit coupling, but for the values that name the coupling", "program": "dft", "known_error": "In our tests on 150 semiconductors to which it gave 1 to 4 eV, HSE06 missed the measured gap by 0.3 eV on average, and was up to about 1 eV too narrow in ionic ones."}, "notes": ["The change that spin–orbit coupling makes to the gap is from HSE06 made self-consistent with it.", "In our tests on 16 gaps under 4 eV, HSE06 with the coupling was 0.2 eV narrower than measured on average, and it can be 1 eV narrower in an ionic crystal."], "values": {"band_gap_eV": 1.12, "gap_type": "direct", "valence_top_at": "Γ", "conduction_bottom_at": "Γ", "least_direct_gap_eV": 1.12, "band_gap_with_spin_orbit_eV": 1.0, "least_direct_gap_with_spin_orbit_eV": 1.0}, "structure": {"cell": {"a": 4.283, "c": 20.75}, "sites": [["Mg", "3a", 0, 0, 0], ["Hg", "3a", 0, 0, 0.4967], ["Se", "3a", 0, 0, 0.3685], ["Se", "3a", 0, 0, 0.8761]], "relaxed_in": "r²SCAN+rVV10", "starting_structure": "a calculated one from the Alexandria database"}, "ground_state": {"method": "r²SCAN+rVV10", "program": "dft", "energy_above_hull_meV_per_atom": 36, "band_gap_eV": 0.64, "band_gap_with_spin_orbit_eV": 0.55, "magnetic_order": "none"}, "run_times": {"this_property": ["HSE06 single point with band energies (4 atoms, 196 k-points, bands at 1 k-point): 31 s on 16 vCPUs (Intel Xeon).", "HSE06 single point (4 atoms, 32 k-points): 7 s on 16 vCPUs (Intel Xeon).", "HSE06+SOC single point (4 atoms, 32 k-points): 28 s on 16 vCPUs (Intel Xeon).", "Together these used 18 vCPU-minutes."]}}